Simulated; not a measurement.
{"formula": "La3Ag2In2", "space_group": "C2/m", "property": "plasma frequency and Fermi velocity", "method": {"name": "r²SCAN", "program": "The DFT code and BoltzTraP2 26.3.1", "known_error": "In our tests on 28 metals, its plasma frequencies missed the measured ones by 13% in the median and were mostly too high, most of all in the magnets Fe and FeSn, at 1.7 and 2.6 times the measured."}, "notes": ["BoltzTraP2 interpolated the bands from 741 irreducible k-points. The sums over the Fermi surface are at 300 K, without spin–orbit coupling. The plasma frequency is Drude's, unscreened. All electrons are taken to have one mean free path λ, which isn't calculated. Correlations that make electrons heavier are left out."], "values": {"plasma_frequency_eV": 2.14, "rms_fermi_velocity_1e5_m_per_s": 3.0, "resistivity_times_mean_free_path_1e-16_ohm_m2": 35.9, "lowest_plasma_frequency_eV": 1.75, "highest_plasma_frequency_eV": 2.47, "resistivity_times_mean_free_path_along_best_axis_1e-16_ohm_m2": 28.7, "resistivity_times_mean_free_path_along_worst_axis_1e-16_ohm_m2": 49.6}, "structure": {"cell": {"a": 11.739, "b": 4.778, "c": 7.759, "beta": 107.51}, "sites": [["La", "2a", 0, 0, 0], ["La", "4i", 0.1696, 0, 0.6438], ["Ag", "4i", 0.313, 0, 0.064], ["In", "4i", 0.4577, 0, 0.6648]], "relaxed_in": "r²SCAN", "starting_structure": "a calculated one from the Alexandria database"}, "ground_state": {"method": "r²SCAN", "program": "dft", "energy_above_hull_meV_per_atom": 40, "magnetic_order": "none"}, "notes_on_the_results": {"notes": ["The plasma frequency is 2.47 eV along b, 2.14 at 3° from a and 1.75 at 3° from the normal to the ab plane, with a root mean square of 2.14. On their own k-mesh, these sums have 0.58 states per eV and atom at the Fermi level.", "The resistivity times λ is 28.7 × 10⁻¹⁶ Ω m² along b, 35.0 along a and 49.6 normal to the ab plane, with a harmonic mean of 35.9."]}, "run_times": {"this_property": ["r²SCAN single point with band energies, 5 runs (7 atoms, 240 k-points): from 11 s (bands at 113 k-points) to 25 s (bands at 741 k-points) on 16 vCPUs (AMD EPYC), summing to 92 s.", "BoltzTraP2, band interpolation and Boltzmann transport, 3 runs (7 atoms): from 2 s (6 bands, 113 irreducible k-points) to 4 s (7 bands, 741 irreducible k-points) on 4 vCPUs (AMD EPYC), summing to 9 s.", "Together these used 25 vCPU-minutes."]}}